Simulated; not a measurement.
{"formula": "Bi2Se4Cl7", "space_group": "P-1", "property": "Bader charges", "method": {"name": "r²SCAN+rVV10, with Bader's analysis of the density", "program": "our DFT code", "known_error": "In our tests on over 100 crystals, our DFT code's and VASP's mean charges of an element differed by 0.01 e in the median, and by about 0.3 e at most, in perchlorates, where our DFT code's match a calculation with all the electrons."}, "notes": ["Sites are numbered by element in the order of the structure's list, and are given only where an element's atoms differ by 0.05 e or more.", "A Bader charge is not an oxidation state: in a salt it's usually smaller, and in an alloy it also counts how the atoms share the space.", "Our own script averages the atoms' charges, and gives any maximum of the density on a bond between two like atoms of a non-metal or metalloid to those atoms.", "The values leave out spin–orbit coupling."], "caution": "The crystal's structure or ground state is in some doubt; see the notes after the results.", "structure": {"cell": {"a": 10.363, "b": 11.641, "c": 13.467, "alpha": 75.8, "beta": 85.77, "gamma": 68.82}, "sites": [["Bi", "2i", -0.0066, 0.1664, 0.1937], ["Bi", "2i", 0.2156, 0.9657, 0.5042], ["Bi", "2i", 0.323, 0.9436, 0.0085], ["Bi", "2i", 0.3633, 0.1638, 0.6853], ["Se", "2i", 0.0603, 0.5098, 0.3057], ["Se", "2i", 0.1269, 0.6029, 0.4184], ["Se", "2i", 0.1405, 0.6147, 0.1574], ["Se", "2i", 0.2486, 0.4522, 0.0736], ["Se", "2i", 0.3591, 0.4702, 0.4187], ["Se", "2i", 0.4, 0.307, 0.2053], ["Se", "2i", 0.4036, 0.5869, 0.2618], ["Se", "2i", 0.4589, 0.5724, 0.8185], ["Cl", "2i", 0.0269, 0.9301, 0.3916], ["Cl", "2i", 0.0933, 0.5934, 0.8416], ["Cl", "2i", 0.1291, 0.2031, 0.0268], ["Cl", "2i", 0.1675, 0.1161, 0.7993], ["Cl", "2i", 0.1726, 0.8992, 0.1649], ["Cl", "2i", 0.1943, 0.7649, 0.6293], ["Cl", "2i", 0.1987, 0.1524, 0.3016], ["Cl", "2i", 0.207, 0.2333, 0.5258], ["Cl", "2i", 0.2419, 0.7807, 0.934], ["Cl", "2i", 0.2953, 0.4022, 0.6757], ["Cl", "2i", 0.3942, 0.7962, 0.4138], ["Cl", "2i", 0.4343, 0.9261, 0.6256], ["Cl", "2i", 0.4606, 0.0198, 0.1332], ["Cl", "2i", 0.473, 0.2647, 0.9234]], "relaxed_in": "r²SCAN+rVV10", "starting_structure": "a calculated one from the Materials Project"}, "values": {"mean_charges_e": {"Bi": 1.75, "Se": 0.19, "Cl": -0.61}, "charges_of_unlike_sites_e": {"Se1": 0.19, "Se2": 0.14, "Se3": 0.24, "Se4": 0.18, "Se5": 0.15, "Se6": 0.18, "Se7": 0.27, "Se8": 0.18, "Cl1": -0.62, "Cl2": -0.58, "Cl3": -0.59, "Cl4": -0.62, "Cl5": -0.61, "Cl6": -0.6, "Cl7": -0.6, "Cl8": -0.6, "Cl9": -0.64, "Cl10": -0.59, "Cl11": -0.62, "Cl12": -0.63, "Cl13": -0.64, "Cl14": -0.6}, "mean_basin_volumes_Å3": {"Bi": 20.9, "Se": 27.5, "Cl": 30.5}}, "ground_state": {"method": "r²SCAN+rVV10", "program": "our DFT code", "energy_above_hull_meV_per_atom": 4, "magnetic_order": "none"}, "notes_on_the_results": {"notes": ["The remaining notes are on the crystal's structure and ground state.", "Spin–orbit coupling narrows the gap in r²SCAN+rVV10 little, if at all. In our tests on such compounds of Pb, Bi or Po, that gap was typically 20 to 30% narrower than HSE06's, which may itself be too wide."]}, "run_times": {"this_property": ["Our DFT code, r²SCAN+rVV10 single point with Bader charges (52 atoms, 36 k-points): 68 s on 16 vCPUs (AMD EPYC)."]}}